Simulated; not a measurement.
{"formula": "Al2SiO5", "space_group": "Pnnm", "property": "lattice thermal conductivity", "of": {"temperature_K": 600}, "method": {"name": "the phonons' Boltzmann equation with three-phonon, four-phonon and isotope scattering, and wave-like tunnelling between branches, on forces from r²SCAN", "program": "The DFT code, phono3py 4.13 and FourPhonon 1.3, with our own scripts for the force constants", "known_error": "In our test of r²SCAN near 300 K on 44 crystals that are bonded in three dimensions, it lay typically 13% above single crystals' measured values and 50% above polycrystals', and one in ten was off by a factor of 2."}, "notes": ["The conductivity is a mean over directions, for the perfect lattice as it is at 0 K, whether or not that survives to this temperature.", "The force constants were fitted to the forces in 46 randomly displaced supercells, with Born charges found by perturbation theory with r²SCAN.", "The strongest bonds set the cubic forces' share, which says little of a loosely held atom.", "The carriers' medians are weighted by the heat that each mode carries, and that of the free path needn't be the product of the other two. These medians follow whichever modes still carry the heat, so more scattering can raise them.", "Branches are counted from the lowest at each wavevector.", "The phonons' mesh has 175 wavevectors, and a listed mode's share of the heat is that of all its equivalent wavevectors together. The modes nearest Γ also stand for the longer waves that the mesh misses, so their shares, and those of the lowest frequencies, depend on the mesh.", "Tunnelling between branches is in the conductivity, and is left out of the shares of the heat and of the medians. Tunnelling isn't calculated again for any figure in grains, with one isotope or without four-phonon scattering.", "The grains' walls are taken to scatter every phonon.", "Wavevectors q are in the reciprocal axes of the conventional cell.", "The remaining notes are on the crystal's structure and ground state.", "The gap in r²SCAN is typically 20 to 30% too narrow, by our tests."], "structure": {"cell": {"a": 7.791, "b": 7.897, "c": 5.558}, "sites": [["Al", "4e", 0, 0, 0.2418], ["Al", "4g", 0.1297, 0.3612, 0], ["Si", "4g", 0.2462, 0.7484, 0], ["O", "4g", 0.0773, 0.1371, 0], ["O", "4g", 0.1029, 0.5999, 0], ["O", "4g", 0.4247, 0.6376, 0], ["O", "8h", 0.2298, 0.8666, 0.2396]], "relaxed_in": "r²SCAN", "starting_structure": "a measured one from the Crystallography Open Database"}, "values": {"conductivity_W_per_m_K": 6.0, "conductivity_by_axis_W_per_m_K": {"a": 4.1, "b": 6.4, "c": 7.4}, "isotopically_pure_conductivity_W_per_m_K": 6.0, "conductivity_in_100_nm_grains_W_per_m_K": 4.6, "lattice_thermal_diffusivity_mm2_per_s": 1.8, "isochoric_heat_capacity_MJ_per_m3_K": 3.33, "heat_carriers": {"median_free_path_nm": 21, "median_speed_km_per_s": 5.0, "median_lifetime_ps": 3.5, "percent_of_heat_capacity_that_carries_half_the_heat": 0.5}, "frequency_below_which_heat_is_carried_cm-1": {"50%": 96, "90%": 372}, "percent_of_heat_by_frequency_cm-1": {"0 to 100": 51, "100 to 200": 25, "200 to 300": 12, "300 to 400": 3, "400 to 500": 3, "500 to 600": 3, "over 600": 3}, "percent_of_heat_by_branch": {"1": 32, "2": 23, "3": 10, "4": 7, "5": 1, "6": 1, "7 to 96": 26}, "modes_that_carry_the_most_heat": [{"branch": 1, "at": "q = (0, 1/5, 0)", "equivalent_wavevectors": 2, "frequency_cm-1": 46, "speed_km_per_s": 5.4, "lifetime_ps": 40, "percent_of_heat": 6.2}, {"branch": 3, "at": "q = (0, 0, 1/7)", "equivalent_wavevectors": 2, "frequency_cm-1": 89, "speed_km_per_s": 9.7, "lifetime_ps": 10, "percent_of_heat": 5.3}, {"branch": 2, "at": "q = (0, 0, 1/7)", "equivalent_wavevectors": 2, "frequency_cm-1": 47, "speed_km_per_s": 5.5, "lifetime_ps": 30, "percent_of_heat": 5.0}, {"branch": 1, "at": "q = (1/5, 0, 0)", "equivalent_wavevectors": 2, "frequency_cm-1": 43, "speed_km_per_s": 4.9, "lifetime_ps": 36, "percent_of_heat": 4.8}, {"branch": 2, "at": "q = (1/5, 1/5, 0)", "equivalent_wavevectors": 4, "frequency_cm-1": 63, "speed_km_per_s": 5.0, "lifetime_ps": 18, "percent_of_heat": 4.3}, {"branch": 1, "at": "q = (0, 0, 1/7)", "equivalent_wavevectors": 2, "frequency_cm-1": 41, "speed_km_per_s": 4.8, "lifetime_ps": 32, "percent_of_heat": 4.0}, {"branch": 1, "at": "q = (1/5, 1/5, 0)", "equivalent_wavevectors": 4, "frequency_cm-1": 62, "speed_km_per_s": 5.2, "lifetime_ps": 10, "percent_of_heat": 2.6}, {"branch": 2, "at": "q = (0, 1/5, 1/7)", "equivalent_wavevectors": 4, "frequency_cm-1": 71, "speed_km_per_s": 5.6, "lifetime_ps": 8.5, "percent_of_heat": 2.5}], "heat_capacity_weighted_anharmonic_linewidth_percent_of_frequency": 3.8, "cubic_forces_at_classical_thermal_displacements_percent_of_harmonic": 17, "four_phonon_percent_of_heat_carrying_phonons_scattering": 11, "tunnelling_percent_of_conductivity": 21}, "ground_state": {"method": "r²SCAN", "program": "dft", "energy_above_hull_meV_per_atom": 0, "magnetic_order": "none"}, "notes_on_the_results": {"notes": ["The conductivity would be 12% higher without four-phonon scattering, and unchanged in the relaxation-time approximation.", "Our own correction for the longest sound waves, which phono3py's mesh samples poorly, gives 15% of the conductivity.", "A separate calculation of its harmonic spectrum, by frozen waves, found no imaginary mode at its own wavevectors."]}, "run_times": {"this_property": ["Drawing of randomly displaced supercells: 3 s on 4 vCPUs (AMD EPYC).", "r²SCAN single point, 50 runs: from 7 s (96 atoms, 4 k-points) to 32 s (160 atoms, 2×2×2 k-mesh) on 16 vCPUs (AMD EPYC), summing to 9.8 min.", "r²SCAN DFPT permittivity and Born charges with their ground state (32 atoms, 24 k-points, further k-points of its own for the field's response): 13 s on 16 vCPUs (AMD EPYC).", "phono3py and FourPhonon, phonon Boltzmann transport with three-phonon scattering and randomly sampled four-phonon processes, after a fit of force constants to given forces (32 atoms, 175 three-phonon q-points): 7.7 min on 16 vCPUs (AMD EPYC).", "Together these used 4.7 vCPU-hours."]}}